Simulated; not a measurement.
{"formula": "Na2MgThTe4", "space_group": "P2/m", "property": "refractive index and optical absorption", "method": {"name": "r²SCAN+rVV10 by independent particles, moved to HSE06's gap, without excitons, local fields, phonons or spin–orbit coupling", "program": "dft", "known_error": "In our tests on 54 crystals with direct gaps over 1.2 eV, it missed the refractive index measured below the gap by 3% on average, while Abbe numbers were about a quarter too high, and absorption near the edge was often only half the measured."}, "notes": ["If p, d or f levels of Te form a band edge, spin–orbit coupling mixes them, which can brighten a weak or forbidden transition, though not one that parity forbids, and can shrink the spread between polarisations.", "The onsets share the error of HSE06's gap. In our tests on 150 semiconductors to which it gave 1 to 4 eV, HSE06 missed the measured gap by 0.3 eV on average, and was up to about 1 eV too narrow in ionic ones.", "The remaining notes are on the crystal's structure and ground state.", "The gap in r²SCAN+rVV10 is typically 20 to 30% too narrow, by our tests.", "With spin–orbit coupling a gap in r²SCAN+rVV10 is usually too narrow, so it needn't be nearer the real one than the gap without."], "caution": "Some of these results are doubtful; see the notes after them.", "values": {"refractive_index_at_long_wavelengths": 2.65, "electronic_permittivity": 7.0, "refractive_index_at_589_nm": 3.01, "refractive_index_at_589_nm_by_polarisation": {"perpendicular to the ab plane": 2.81, "along a": 3.1, "along b": 3.11}, "birefringence_at_long_wavelengths": 0.172, "birefringence_at_589_nm": 0.299, "abbe_number": null, "onset_of_direct_absorption_at_1_per_μm_eV": 2.25, "onset_above_band_gap_eV": 0.54, "onset_of_direct_absorption_at_10_per_μm_eV": 2.8, "direct_absorption_at_589_nm_per_μm": 0.64, "efficiency_of_an_ideal_solar_cell_0.5_μm_thick_by_direct_absorption_percent": 15.9}, "structure": {"cell": {"a": 7.56, "b": 4.442, "c": 7.856, "beta": 109.07}, "sites": [["Na", "1a", 0, 0, 0], ["Na", "1e", 0.5, 0.5, 0], ["Mg", "1f", 0, 0.5, 0.5], ["Th", "1g", 0.5, 0, 0.5], ["Te", "2m", 0.2319, 0, 0.7261], ["Te", "2n", 0.2477, 0.5, 0.2586]], "relaxed_in": "r²SCAN+rVV10", "starting_structure": "a calculated one from the Alexandria database"}, "ground_state": {"method": "r²SCAN+rVV10", "program": "dft", "energy_above_hull_meV_per_atom": 27, "magnetic_order": "none"}, "notes_on_the_results": {"notes": ["Every transition is moved up by 0.22 eV, which makes the least direct gap 1.71 eV, as in HSE06. That is also its band gap.", "The transition across r²SCAN+rVV10's least direct gap, at Γ, is weak: its Kane energy 2|p|²/m is 0.08 eV, as a mean over polarisations. The first transition at that point whose mean Kane energy is 1 eV or more lies 1.07 eV higher.", "Direct absorption that is under 1 per μm, but can still matter in a thick piece, begins at the least direct gap of 1.71 eV.", "Some polarisation reaches 1 per μm at 2.11 eV, and at 2.64 eV all of them do, a spread of 0.53 eV. The first polarisation lies along b and the last at 15° from c, 90° apart.", "Up to 9 eV, the mean ε₂, smoothed by 0.1 eV, has peaks of 9.1 at 3.8 eV and 12 at 5.9 eV.", "Light of 589 nm lies above the direct gap, so the index there is the real part of a complex one, which we haven't tested and which can change fast with the wavelength. The mean index rises by 0.4138 from 656 to 486 nm, for an Abbe number of 4.9, which doesn't count, since the crystal absorbs at or near those wavelengths.", "Sunlight (AM1.5G) offers 22.1 mA/cm² above the band gap of 1.71 eV, of which a film 500 nm thick on a mirror, with no reflection at its front, absorbs 12.4. With only the radiative loss of a perfect absorber with that gap, a film's efficiency would be 15.9%.", "Spin–orbit coupling, which is left out, narrows the least direct gap by 0.21 eV, and may move the onsets by as much. The absorption at 589 nm could then be much stronger."]}, "run_times": {"this_property": ["HSE06 single point with band energies, 2 runs (8 atoms, 54 k-points): 11 s (bands at 1 k-point) and 29 s (bands at 8 k-points) on 16 vCPUs.", "r²SCAN+rVV10 single point with independent-particle optics (8 atoms, 80 k-points, 108 bands, k·p interpolation between the k-points): 79 s on 4 vCPUs (Intel Xeon).", "r²SCAN+rVV10 single point with independent-particle optics (8 atoms, 80 k-points, 1 k-point for the optics, 26 empty bands): 38 s on 4 vCPUs (Intel Xeon).", "Together these used 18 vCPU-minutes."]}}